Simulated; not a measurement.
{"formula": "VAu7", "space_group": "Fm-3m", "property": "plasma frequency and Fermi velocity", "method": {"name": "r²SCAN", "program": "The DFT code and BoltzTraP2 26.3.1", "known_error": "In our tests on 28 metals, its plasma frequencies missed the measured ones by 13% in the median and were mostly too high, most of all in the magnets Fe and FeSn, at 1.7 and 2.6 times the measured."}, "notes": ["BoltzTraP2 interpolated the bands from 145 irreducible k-points. The sums over the Fermi surface are at 300 K, without spin–orbit coupling. The plasma frequency is Drude's, unscreened. All electrons are taken to have one mean free path λ, which isn't calculated. Correlations that make electrons heavier are left out.", "These are the figures of the magnetic order that is given, and can change much with that order.", "The remaining notes are on the crystal's structure and ground state.", "r²SCAN can give a metal moments that are too large, or that the real one lacks, and can choose the wrong order."], "structure": {"cell": {"a": 8.22}, "sites": [["V", "4a", 0, 0, 0], ["Au", "4b", 0.5, 0.5, 0.5], ["Au", "24d", 0, 0.25, 0.25]], "relaxed_in": "r²SCAN", "starting_structure": "a calculated one from the Alexandria database"}, "values": {"plasma_frequency_eV": 4.97, "rms_fermi_velocity_1e5_m_per_s": 6.49, "resistivity_times_mean_free_path_1e-16_ohm_m2": 16.3, "spin_polarisation_of_current_percent": -72}, "ground_state": {"method": "r²SCAN", "program": "dft", "energy_above_hull_meV_per_atom": 83, "magnetic_order": "ferromagnetic"}, "notes_on_the_results": {"notes": ["The mean plasma frequency is 1.85 eV for the majority spin and 4.61 eV for the minority spin, which add in squares. In these sums the two spins have 0.23 and 0.16 states per eV and atom, with root-mean-square velocities of 3.14 and 9.41 × 10⁵ m/s. With one relaxation time, the current's spin polarisation is 72%, in favour of the minority spin."]}, "run_times": {"this_property": ["r²SCAN single point with band energies (8 atoms, 9×9×9 k-mesh, bands at 29 k-points, spin-polarised): 42 s on 4 vCPUs (Intel Xeon).", "r²SCAN single point with band energies, 4 runs (8 atoms, 9×9×9 k-mesh, spin-polarised): from 11 s (bands at 72 k-points) to 23 s (bands at 320 k-points) on 16 vCPUs, summing to 68 s.", "BoltzTraP2, band interpolation and Boltzmann transport, 3 runs (8 atoms, 11 bands): from 22 s (145 irreducible k-points) to 24 s (29 irreducible k-points) on 4 vCPUs (AMD EPYC), summing to 69 s.", "Together these used 26 vCPU-minutes."]}}